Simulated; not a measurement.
{"formula": "Rb2Cu2TiS4", "space_group": "P4_2/mcm", "property": "relaxed structure and ground state", "method": {"name": "PBE0", "program": "dft", "in_general": "The crystal is relaxed with density functional theory in a plane-wave PAW code, using PBE0, a hybrid functional with a quarter of exact exchange, with spin. DFT starts from a learned potential's guess (PET-MAD or PET-OMat) where that lies near the starting structure, and from the starting structure too where the guess goes far. A few collinear magnetic orders are tried wherever a moment survives, and the relaxation keeps the starting symmetry unless such an order lowers it. All this is at 0 K, for perfectly ordered crystals, without zero-point energy, spin–orbit coupling, a Hubbard U or long-range dispersion forces. Here r²SCAN relaxes each crystal first and searches its magnetic orders. PBE0 then relaxes it again on a coarser k-mesh, and its energy is corrected to the usual mesh by the change that r²SCAN shows between the two. In HSE06, where we tested it, that leaves an error of about 2 meV per atom in an insulator, and up to 20 in a metal. Where both functionals give a crystal no moments and a gap of over 0.15 eV, and r²SCAN shows that the coarser mesh displaces its structure, that is corrected in the same way.", "caveats": ["PBE0 is meant for wide gaps. In our tests, those that it put under 5 eV were 0.5 eV too wide on average, though ZnO's and AgCl's were a little too narrow."]}, "structure": {"cell": {"a": 5.646, "c": 13.312}, "sites": [["Rb", "4i", 0.2608, 0.2608, 0], ["Cu", "4e", 0, 0.5, 0.25], ["Ti", "2b", 0, 0, 0.25], ["S", "8o", 0.2337, 0.2337, 0.3459]], "relaxed_in": "PBE0", "starting_structure": "a measured one from the Crystallography Open Database", "before_relaxation": {"space_group": "P4_2/mcm", "cell": {"a": 5.605, "c": 13.154}, "sites": [["Rb", "4i", 0.2631, 0.2631, 0], ["Cu", "4e", 0, 0.5, 0.25], ["Ti", "2b", 0, 0, 0.25], ["S", "8o", 0.2368, 0.2368, 0.348]]}}, "values": {"volume_Å3_per_atom": 23.58, "density_g_per_cm3": 3.71, "band_gap_eV": 3.33, "least_direct_gap_eV": 3.78, "magnetic_order": "none"}, "measured": ["Measured at 153 K: a = 5.605 Å and c = 13.154 Å (Huang and Ibers, Inorganic Chemistry, 2001; COD 4319681). The relaxed volume is 2.7% larger. In the measured cell, the relaxed fractional coordinates put every atom within 0.04 Å of its measured place."], "notes_on_the_results": {"notes": ["Relaxed Rb₂Cu₂TiS₄: space group P4_2/mcm, 18 atoms in the primitive cell, 23.58 Å³ per atom, 3.71 g/cm³", "Neighbours: Rb has 8 S (4 at 3.47 and 4 at 3.52 Å) [RbS₈ cube]. Cu has 4 S at 2.37 Å and 2 Ti at 2.82 Å [CuS₄ tetrahedron, angles 101 to 115°]. Ti has 4 S at 2.26 Å and 4 Cu at 2.82 Å [TiS₄ tetrahedron]. S has 1 Ti at 2.26 Å, 2 Cu at 2.37 Å and 4 Rb (2 at 3.47 and 2 at 3.52 Å). The shortest Rb–Rb distance is 3.82 Å, Rb–Cu 3.88 Å, Rb–Ti 3.93 Å and Cu–Cu 3.99 Å.", "Formation energy: −1.217 eV per atom, from bcc Rb (space group Im-3m), fcc Cu (space group Fm-3m), ω-Ti (space group P6/mmm; PBE0 puts this form 12 meV per atom lower than hcp Ti) and orthorhombic S₈ (space group Fddd).", "Magnetism: no moments.", "r²SCAN had relaxed the crystal to 23.09 Å³ per atom.", "Band gap (PBE0): 3.33 eV, indirect, from M to Γ. The least direct gap is 3.78 eV, at X. On this structure r²SCAN's gap is 1.82 eV, and its least direct gap is 2.17 eV. PBE0 is meant for wide gaps. In our tests, those that it put under 5 eV were 0.5 eV too wide on average, though ZnO's and AgCl's were a little too narrow."]}, "run_times": {"this_calculation": ["r²SCAN single point, 4 runs (18 atoms): from 8 s (16 k-points) to 18 s (32 k-points, spin-polarised) on 4 vCPUs (AMD EPYC), summing to 55 s.", "r²SCAN relaxation (18 atoms, 32 k-points, 4 steps): 15 s on 4 vCPUs (AMD EPYC).", "PBE0 relaxation (18 atoms, 16 k-points, 5 steps): 49 s on 16 vCPUs (AMD EPYC).", "r²SCAN single point with band energies, 3 runs (18 atoms, 32 k-points): from 11 s (bands at 10 k-points) to 17 s (bands at 25 k-points) on 4 vCPUs (AMD EPYC), summing to 39 s.", "PBE0 single point with band energies (18 atoms, 32 k-points, bands at 1 k-point): 38 s on 16 vCPUs (AMD EPYC).", "Together these used 30 vCPU-minutes."]}}